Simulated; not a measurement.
{"formula": "Ni3SiS4", "space_group": "C2", "property": "relaxed structure and formation energy", "method": {"name": "r²SCAN", "program": "dft", "known_error": "On magnetic metals in our tests, it missed measured formation enthalpies by 0.08 eV per atom and volumes by 2% on average. Its competing phases and elements may have used any of our builds. Put on one zero, their energies agreed within 0.13 meV per atom in nine of ten, but about one magnetic run in fifty ended in another state."}, "notes": ["A learned potential took the relaxation's first steps, and DFT finished it. No distortion of lower symmetry was looked for, except any that an order of spins or orbitals brings, so the crystal may be unstable against one.", "The hull is built from a list of measured and predicted phases of these elements, in the same method. Most of those were relaxed by a learned potential and then loosely by DFT, which in a few left the potential's cell as it was.", "In our tests the cohesive energies of 22 transition metals missed by 0.4 eV per atom on average, and a compound carries its elements' errors in proportion.", "A label such as Ni1 counts that element's sites, in the structure's order.", "Our list of phases has no other structure of this formula, so none was compared.", "Without a U, r²SCAN can turn an insulating sulfide or selenide with moments into a metal, as r²SCAN did GaV₄S₈ in our tests, though most such metals had no gap in HSE06 either.", "r²SCAN can give a metal moments that are too large, or that the real one lacks, and can choose the wrong order."], "caution": "Some of these results are doubtful; see the notes after them.", "values": {"formation_energy_eV_per_atom": -0.499, "energy_above_hull_meV_per_atom": 75, "cohesive_energy_eV_per_atom": 4.3, "band_gap_eV": 0.0, "states_at_fermi_level_per_eV_per_atom": 0.21, "unenhanced_sommerfeld_coefficient_mJ_per_K2_per_mol_of_atoms": 0.49, "density_g_per_cm3": 4.14, "volume_Å3_per_atom": 16.65, "magnetic_order": "antiferromagnetic", "kind_of_order_is_decided_in_this_method": true, "net_moment_μB_per_formula_unit": 0.0, "dimensions_of_bonding": 3, "is_polar": true, "nearest_neighbours_Å": {"Si–S": 2.15, "Ni–S": 2.21}, "neighbours": {"Ni1": "4 S (2 at 2.22 and 2 at 2.26 Å) [NiS₄ tetrahedron]", "Ni2": "4 S (1 at 2.21, 1 at 2.22 and 2 at 2.26 Å) [NiS₄ tetrahedron, angles 103 to 119°]", "Si": "4 S (2 at 2.15 and 2 at 2.16 Å) [SiS₄ tetrahedron]", "S1": "1 Si at 2.15 Å and 3 Ni (1 at 2.21 and 2 at 2.22 Å)", "S2": "1 Si at 2.16 Å and 3 Ni at 2.26 Å"}, "shortest_distances_of_other_pairs_Å": {"Ni–Ni": 3.47, "Ni–Si": 3.49}, "lowest_mixture_of_other_formulas": [{"formula": "Ni2SiS4", "space_group": "Pnma", "share_of_atoms": 0.656, "formation_energy_eV_per_atom": -0.613, "structure_is_by_analogy": true}, {"formula": "NiS", "space_group": "P6_3/mmc", "share_of_atoms": 0.25, "formation_energy_eV_per_atom": -0.486}, {"formula": "Ni2Si", "space_group": "Pnma", "share_of_atoms": 0.094, "formation_energy_eV_per_atom": -0.529, "structure_is_from": "the Materials Project"}], "energy_above_that_mixture_meV_per_atom": 75}, "structure": {"cell": {"a": 11.223, "b": 5.05, "c": 5.179, "beta": 114.81}, "sites": [["Ni", "2a", 0, 0, 0], ["Ni", "4c", 0.2498, 0.9662, 0.7604], ["Si", "2b", 0, 0.4954, 0.5], ["S", "4c", 0.1214, 0.2501, 0.8521], ["S", "4c", 0.1232, 0.7351, 0.3664]], "relaxed_in": "r²SCAN", "before_relaxation": {"source": "a calculated one from the Open Quantum Materials Database", "space_group": "I-42m", "cell": {"a": 5.065, "c": 10.177}, "sites": [["Ni", "2a", 0, 0, 0], ["Ni", "4d", 0, 0.5, 0.25], ["Si", "2b", 0, 0, 0.5], ["S", "8i", 0.2481, 0.2481, 0.375]]}}, "notes_on_the_results": {"notes": ["The states at the Fermi level are averaged over about 0.1 eV. Its bands overlap so little that this average may be what gives it most of them, so they and the Sommerfeld coefficient are only rough.", "The crystal's relaxation began in space group I-42m with 8 atoms in the primitive cell, and didn't keep that symmetry.", "Through its 4 S, each Ni shares corners with 8 Ni (Ni–S–Ni 103 to 113°) and 4 Si. Through its 4 S, Si shares corners with 12 Ni.", "The formation energy is relative to ferromagnetic fcc Ni, diamond Si and orthorhombic S₈.", "Against the structure on which the magnetic orders were first compared, the lowest one's relaxation strains the crystal by up to 3.1% and shifts atoms by up to 0.12 Å.", "Any gap is under 0.05 eV, as the valence and conduction bands touch or nearly do."]}, "run_times": {"relaxation_and_ground_state": ["The learned potential PET-OMat, first guess at the structure, which DFT may not use (8 atoms): 15 s on 4 vCPUs (Intel Xeon).", "r²SCAN single point, 9 runs (8 atoms): from 8 s (75 k-points, spin-polarised) to 31 s (800 k-points, spin-polarised) on 4 vCPUs (AMD EPYC), summing to 2.6 min.", "r²SCAN single point, 15 runs (spin-polarised): from 12 s (16 atoms, 196 k-points, light settings) to 55 s (16 atoms, 500 k-points) on 16 vCPUs (AMD EPYC), summing to 7.2 min.", "r²SCAN relaxation, 5 runs (spin-polarised): from 19 s (8 atoms, 288 k-points, 9 steps) to 52 s (16 atoms, 144 k-points, 7 steps) on 16 vCPUs (AMD EPYC), summing to 2.9 min.", "r²SCAN single point with band energies, 3 runs (16 atoms, 500 k-points, spin-polarised): from 33 s (bands at 15 k-points) to 68 s (bands at 272 k-points) on 16 vCPUs (AMD EPYC), summing to 2.5 min.", "Together these used 3.5 vCPU-hours."]}}